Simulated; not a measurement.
{"formula": "C26H32N2O8", "space_group": "P-1", "property": "effective masses", "method": {"name": "r²SCAN+rVV10 without spin–orbit coupling or phonons, as the bare bands' conductivity masses, averaged over each edge's carriers at 300 K", "program": "The DFT code and BoltzTraP2 26.3.1"}, "notes": ["A carrier's mass is the harmonic mean over directions.", "The distance to the next band is the least at one k-point, among the states within 0.1 eV of the edge.", "A density-of-states mass gives the effective density of states at 300 K, and can lie under the conductivity mass where a band isn't parabolic.", "Values are capped at 50 mₑ. A heavier mass is only rough, and the interpolation's noise can make it far too light.", "Coordinates of k are in the reciprocal axes of the conventional cell.", "The remaining notes are on the crystal's structure and ground state.", "In a crystal of molecules, the gap in r²SCAN+rVV10 was typically 35 to 45% narrower than by G₀W₀ in our tests."], "caution": "Some of these results are doubtful; see the notes after them.", "values": {"electron_mass_mₑ": 6.3, "electron_masses_by_direction_mₑ": {"along a": 2.2, "at 8° from b": 40, "normal to the ab plane": "over 50"}, "electron_density_of_states_mass_mₑ": 6.4, "effective_density_of_conduction_states_at_300_K_per_cm3": 4.1e+20, "conduction_bottom_at": "zone-boundary point k = (0.5, 0, −0.5)", "distance_to_the_next_conduction_band_eV": 0.93, "hole_mass_mₑ": 27, "hole_masses_by_direction_mₑ": {"at 6° from c": 12, "at 6° from a": "over 50", "at 6° from the normal to the ac plane": "over 50"}, "hole_density_of_states_mass_mₑ": 16, "effective_density_of_valence_states_at_300_K_per_cm3": 1.6e+21, "valence_top_at": "near k = (0.36, 0.13, 0.04)", "distance_to_the_next_valence_band_eV": 0.0}, "structure": {"cell": {"a": 5.894, "b": 9.002, "c": 11.298, "alpha": 102.04, "beta": 97.31, "gamma": 98.38}, "sites": [["C", "2i", 0.0297, 0.2441, 0.4651], ["C", "2i", 0.0652, 0.888, 0.6494], ["C", "2i", 0.1039, 0.381, 0.9547], ["C", "2i", 0.107, 0.5985, 0.1063], ["C", "2i", 0.1168, 0.7895, 0.7479], ["C", "2i", 0.1955, 0.6879, 0.5406], ["C", "2i", 0.1995, 0.6496, 0.6689], ["C", "2i", 0.2195, 0.2508, 0.904], ["C", "2i", 0.227, 0.7081, 0.2227], ["C", "2i", 0.2887, 0.8779, 0.8587], ["C", "2i", 0.2952, 0.9504, 0.6169], ["C", "2i", 0.3737, 0.8313, 0.5535], ["C", "2i", 0.4201, 0.606, 0.7226], ["H", "2i", 0.0456, 0.2492, 0.2221], ["H", "2i", 0.0489, 0.0303, 0.3236], ["H", "2i", 0.065, 0.1983, 0.5466], ["H", "2i", 0.0648, 0.5489, 0.6615], ["H", "2i", 0.1078, 0.7281, 0.2886], ["H", "2i", 0.1038, 0.141, 0.8937], ["H", "2i", 0.182, 0.3218, 0.4545], ["H", "2i", 0.2086, 0.5892, 0.4692], ["H", "2i", 0.2596, 0.2583, 0.8133], ["H", "2i", 0.2925, 0.8207, 0.2056], ["H", "2i", 0.3216, 0.9682, 0.0298], ["H", "2i", 0.3705, 0.6632, 0.2651], ["H", "2i", 0.3802, 0.2517, 0.9638], ["H", "2i", 0.3891, 0.0672, 0.6511], ["H", "2i", 0.4376, 0.4462, 0.1297], ["H", "2i", 0.4574, 0.1673, 0.4742], ["O", "2i", 0.1997, 0.9013, 0.9609], ["O", "2i", 0.4159, 0.413, 0.3308], ["O", "2i", 0.4084, 0.5815, 0.8335], ["O", "2i", 0.4934, 0.9272, 0.8552], ["N", "2i", 0.2056, 0.4798, 0.0597]], "relaxed_in": "r²SCAN+rVV10", "starting_structure": "a measured one from the Crystallography Open Database"}, "ground_state": {"method": "r²SCAN+rVV10", "program": "dft", "energy_above_hull_meV_per_atom": 170, "magnetic_order": "none"}, "notes_on_the_results": {"notes": ["Electrons, whose edge lies at the zone-boundary point k = (0.5, 0, −0.5): 2.22 mₑ along a, 40.1 at 8° from b and 380 normal to the ab plane, with a harmonic mean of 6.28. Their density-of-states mass, with all bands and valleys, is 6.41 mₑ. At the edge's own wavevector, the next band lies 1.11 eV higher. Among the states within 0.1 eV of the edge, that vertical distance falls to about 0.93 eV.", "Holes, whose edge lies at a point near k = (0.36, 0.13, 0.04): 11.8 mₑ at 6° from c, 63 at 6° from a and 110 at 6° from the normal to the ac plane, with a harmonic mean of 27.4. Their density-of-states mass, with all bands and valleys, is 15.7 mₑ. At the edge's own wavevector, the next band lies 0.09 eV lower. Among the states within 0.1 eV of the edge, that vertical distance falls to zero.", "HSE06 puts the conduction bottom at zone-boundary point k = (0.5, 0, 0), so the electrons' masses may differ from these.", "HSE06 puts the valence top at zone-boundary point k = (0.5, 0, 0), so the holes' masses may differ from these.", "The remaining notes are on the crystal's structure and ground state.", "Its volume ends 9% smaller than in the measured structure from which it began. The calculation leaves out thermal and zero-point expansion."], "on_the_method": {"known_error": "We have no test on crystals of molecules or on bands as narrow as its electrons' and holes', whose masses depend strongly on the functional, and whose real carriers often hop as small polarons."}}, "run_times": {"this_property": ["r²SCAN+rVV10 single point with band energies, 5 runs (68 atoms, 16 k-points): from 5 s (bands at 1 k-point) to 66 s (bands at 320 k-points) on 16 vCPUs, summing to 3.5 min.", "BoltzTraP2, band interpolation and Boltzmann transport (68 atoms, 5 bands, 253 irreducible k-points): 4 s on 4 vCPUs (AMD EPYC).", "Together these used 55 vCPU-minutes."]}}